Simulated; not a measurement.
{"material": "WRh₃ on AlP(110)", "family": "metallic compounds on III–V and II–VI semiconductors", "design": {"semiconductor": "AlP", "face": "(110)", "contact": "WRh3"}, "name": "WRh₃ on AlP(110)", "semiconductor": "AlP", "semiconductor_face": "(110)", "contact": "WRh3", "contact_structure": "relaxed from COD 1523678", "contact_space_group": "P6_3/mmc", "spin": "none, so any magnetic order is left out", "terminating_element": null, "segregated_element": null, "method": "Periodic cells of alternating semiconductor and contact, each with two interfaces and its own orientation of the contact, which takes the strain. The learned potential PET-MAD chose each cell's endings and arrangement. Our DFT code then relaxed all but the semiconductor's middle in r²SCAN (PAW, 480 eV). A barrier joins r²SCAN's Fermi level to the bulk's HSE06 band edges through the electrostatic potential in that middle, with spin–orbit coupling in the valence edge. It and the interface energy are means of the cell's two interfaces. The interface energy is against the bulk semiconductor and the strained contact, whose strain energy is the learned potential's, at the chemical potentials given, which are in the middle of any range that is left free, and against the pure element for any added atoms. That with no reservoir has each cell at the potentials that favour it least, of those that the two crystals allow. A relaxation has settled once its forces are under 0.12 eV/Å and the next step promises under 0.03 eV, or once they are under 0.35 eV/Å and two steps have gained under 0.03 eV.", "check_against_measurements": {"summary": "This method failed its comparison with measurements on such contacts. Against 47 published barriers of cleanly laid contacts on III–V crystals, nearly all pure metals and two on an antimony-covered face, it was 0.30 eV off (root mean square), and 0.19 eV too low on average. The difference between two contacts on one crystal was 0.22 eV off, which is worse than the 0.17 eV of predicting none, though the difference between two semiconductors under one metal did beat that. These compounds, the ordered alloys and interface energies are unchecked. So these values are this method's, and aren't known to be a real contact's.", "properties": {}}, "notes": ["every interface is clean and at 0 K; the search lets the outer 3 to 4 Å of each crystal mix, which for a reactive metal can take up most or all of the contact, as that may be only 11 Å thick", "the search is short and can miss the lowest arrangement, and the barriers have no image lowering or band bending", "the k-mesh is shifted to leave out the zone's centre, so states at a band's very edge aren't sampled; a negative barrier means that the Fermi level lies in the band, and its size is rough", "VASP supplied the band edges' small steps from the k-mesh to the true extrema, and the spin–orbit shift"], "caution": "Some of these results are doubtful; see the notes after them.", "electron_barrier_eV": 0.69, "hole_barrier_eV": 1.57, "hse06_band_gap_eV": 2.26, "interface_energy_J_per_m2": 0.92, "interface_energy_with_no_reservoir_J_per_m2": 1.07, "values_are": "means over the cells", "cells_without_a_result": 0, "barrier_standard_error_eV": 0.1, "barrier_standard_error_is": "from the 0.14 eV by which such a contact's cells usually scatter", "chemical_potentials_against_the_elements_eV": {"Al": -0.75, "P": -0.75, "W": -0.56, "Rh": -0.19}, "cells": [{"contact_face": "(0001)", "contact_strains_percent": [2.2, 0.1], "area_angstrom2": 105.9, "formula": "Al65P65Rh98W30", "electron_barrier_eV": 0.7, "hole_barrier_eV": 1.56, "interface_energy_J_per_m2": 0.91, "rough_electron_barriers_at_the_semiconductors_upper_and_lower_faces_from_the_field_in_its_middle_eV": [0.79, 0.6], "k_mesh": [6, 2, 1], "largest_force_eV_per_angstrom": 0.083, "relaxation_settled": true, "thickest_mixed_layer_angstrom": 2.5, "contact_atoms": 128, "contact_atoms_over_3.6_angstrom_from_the_semiconductors": 90, "structure_from_the_learned_potential": {"lattice_angstrom": [[0.0, 5.472, 0.0], [-19.346, 0.0, 0.0], [6.357, 2.444, 42.51]], "species": ["W", "W", "W", "W", "Rh", "Rh", "Rh", "Rh", "Rh", "Rh", "Rh", "Rh", "Rh", "Rh", "Rh", "Rh", "W", "Rh", "Al", "W", "W", "Rh", "Rh", "Rh", "Rh", "Rh", "Rh", "Rh", "Rh", "Rh", "Rh", "Rh", "P", "P", "P", "P", "P", "Al", "Al", "Al", "Al", "Rh", "P", "P", "Al", "Al", "P", "P", "P", "Al", "Al", "Al", "Al", "Al", "Al", "Al", "Al", "P", "P", "P", "P", "P", "Al", "P", "Al", "P", "Al", "P", "Al", "P", "Al", "P", "Al", "P", "Al", "P", "Al", "P", "Al", "P", "Al", "P", "Al", "P", "Al", "P", "Al", "P", "Al", "P", "Al", "P", "Al", "P", "Al", "P", "Al", "P", "Al", "P", "Al", "P", "Al", "P", "Al", "P", "Al", "P", "Al", "P", "Al", "P", "Al", "P", "Al", "P", "Al", "P", "Al", "P", "Al", "P", "Al", "P", "Al", "P", "Al", "P", "Al", "P", "Al", "P", "P", "P", "P", "P", "P", "Al", "Al", "Al", "Al", "Al", "Al", "P", "Al", "Al", "P", "P", "P", "Al", "Al", "P", "Rh", "P", "Al", "Al", "Al", "Al", "P", "P", "P", "P", "Rh", "Rh", "Rh", "Rh", "Rh", "Rh", "Rh", "Rh", "Rh", "Rh", "Rh", "Rh", "W", "Al", "W", "W", "Rh", "Rh", "Rh", "Rh", "Rh", "Rh", "Rh", "Rh", "Rh", "Rh", "Rh", "Rh", "W", "W", "W", "W", "Rh", "Rh", "Rh", "Rh", "Rh", "Rh", "Rh", "Rh", "Rh", "Rh", "Rh", "Rh", "W", "W", "W", "W", "Rh", "Rh", "Rh", "Rh", "Rh", "Rh", "Rh", "Rh", "W", "W", "W", "W", "Rh", "Rh", "Rh", "Rh", "Rh", "Rh", "Rh", "Rh", "Rh", "Rh", "Rh", "Rh", "Rh", "Rh", "Rh", "Rh", "W", "W", "W", "W", "Rh", "Rh", "Rh", "Rh", "Rh", "Rh", "Rh", "Rh", "W", "W", "W", "W", "Rh", "Rh", "Rh", "Rh"], "cartesian_positions_angstrom": [[-12.085, 5.28, -15.884], [-16.928, 2.562, -15.841], [-2.425, 5.325, -15.842], [-7.22, 2.615, -15.847], [-4.811, 1.234, -15.879], [-19.292, 1.283, -15.867], [-7.277, 5.348, -15.874], [-12.07, 2.578, -15.856], [-4.806, 4.0, -15.865], [-14.494, 3.945, -15.821], [-16.883, 5.269, -15.826], [-9.677, 3.975, -15.845], [-9.653, 1.273, -15.837], [-14.49, 1.171, -15.805], [-2.388, 2.665, -15.819], [-0.011, 4.011, -15.796], [-4.021, 2.598, -13.819], [-1.541, 1.151, -13.777], [-13.662, 2.547, -13.808], [-18.468, 5.422, -13.785], [-8.884, 5.434, -13.781], [-6.425, 1.264, -13.734], [-6.382, 4.022, -13.694], [-11.303, 1.145, -13.663], [-3.985, 5.432, -13.636], [-8.763, 2.736, -13.611], [-18.562, 2.567, -13.581], [-16.119, 1.088, -13.559], [-11.217, 3.87, -13.549], [-16.072, 3.83, -13.547], [-13.679, 5.217, -13.406], [-1.643, 3.955, -13.397], [-11.935, 5.216, -11.961], [-15.369, 5.17, -11.897], [-19.198, 4.171, -11.861], [-7.8, 4.075, -11.813], [-3.628, 4.101, -11.798], [-10.31, 2.234, -11.761], [-2.1, 2.178, -11.732], [-17.013, 2.382, -11.736], [-5.791, 2.523, -11.727], [-7.999, 1.019, -11.569], [-13.548, 1.698, -9.757], [-5.798, 1.279, -9.697], [-19.231, 5.409, -9.757], [-3.843, 5.359, -9.727], [-9.702, 1.36, -9.647], [-1.89, 1.238, -9.641], [-17.381, 1.439, -9.617], [-11.791, 0.197, -9.607], [-15.337, 0.232, -9.564], [-7.746, 5.308, -9.544], [-5.776, 2.649, -7.739], [-1.9, 2.706, -7.748], [-13.551, 2.765, -7.723], [-9.721, 2.756, -7.731], [-17.388, 2.799, -7.697], [-11.624, 4.15, -7.774], [0.005, 4.114, -7.772], [-3.863, 4.035, -7.776], [-15.462, 4.166, -7.752], [-7.72, 4.006, -7.666], [-11.625, 0.006, -5.8], [-13.539, 1.388, -5.793], [-7.744, 0.008, -5.777], [-9.68, 1.368, -5.814], [-3.852, -0.034, -5.818], [-5.786, 1.332, -5.798], [0.01, 0.004, -5.806], [-1.933, 1.358, -5.813], [-15.467, 0.02, -5.791], [-17.41, 1.381, -5.804], [-9.673, 2.736, -3.869], [-11.608, 4.104, -3.869], [-5.804, 2.736, -3.869], [-7.738, 4.104, -3.869], [-1.935, 2.736, -3.869], [-3.869, 4.104, -3.869], [-17.412, 2.736, -3.869], [0.0, 4.104, -3.869], [-13.542, 2.736, -3.869], [-15.477, 4.104, -3.869], [-7.738, 0.0, -1.935], [-9.673, 1.368, -1.935], [-3.869, 0.0, -1.935], [-5.804, 1.368, -1.935], [0.0, 0.0, -1.935], [-1.935, 1.368, -1.935], [-15.477, 0.0, -1.935], [-17.412, 1.368, -1.935], [-11.608, 0.0, -1.935], [-13.542, 1.368, -1.935], [-5.804, 2.736, 0.0], [-7.738, 4.104, 0.0], [-1.935, 2.736, 0.0], [-3.869, 4.104, 0.0], [-17.412, 2.736, 0.0], [0.0, 4.104, 0.0], [-13.542, 2.736, 0.0], [-15.477, 4.104, 0.0], [-9.673, 2.736, 0.0], [-11.608, 4.104, 0.0], [-3.869, 0.0, 1.935], [-5.804, 1.368, 1.935], [0.0, 0.0, 1.935], [-1.935, 1.368, 1.935], [-15.477, 0.0, 1.935], [-17.412, 1.368, 1.935], [-11.608, 0.0, 1.935], [-13.542, 1.368, 1.935], [-7.738, 0.0, 1.935], [-9.673, 1.368, 1.935], [-1.935, 2.736, 3.869], [-3.869, 4.104, 3.869], [-17.412, 2.736, 3.869], [0.0, 4.104, 3.869], [-13.542, 2.736, 3.869], [-15.477, 4.104, 3.869], [-9.673, 2.736, 3.869], [-11.608, 4.104, 3.869], [-5.804, 2.736, 3.869], [-7.738, 4.104, 3.869], [-0.026, -0.018, 5.814], [-1.946, 1.362, 5.806], [-15.482, -0.0, 5.787], [-17.427, 1.336, 5.782], [-11.59, -0.005, 5.819], [-13.535, 1.35, 5.787], [-7.728, 0.006, 5.807], [-9.669, 1.381, 5.82], [-3.885, -0.008, 5.809], [-5.805, 1.372, 5.794], [-15.5, 4.06, 7.7], [-3.89, 4.1, 7.753], [-7.709, 4.129, 7.762], [-0.015, 4.062, 7.761], [-11.605, 4.102, 7.8], [-13.552, 2.751, 7.673], [-9.638, 2.785, 7.732], [-17.436, 2.704, 7.683], [-1.963, 2.731, 7.735], [-5.806, 2.707, 7.756], [-4.019, 5.598, 9.59], [-13.592, 1.324, 9.537], [-7.579, 5.612, 9.616], [-15.494, 5.346, 9.657], [-17.458, 1.292, 9.6], [-1.959, 1.312, 9.632], [-9.635, 1.382, 9.638], [-11.618, 5.532, 9.7], [-0.045, 5.339, 9.749], [-5.798, 1.615, 9.792], [-17.351, 5.109, 11.419], [-15.378, 3.844, 11.695], [-17.423, 2.38, 11.666], [-13.505, 2.211, 11.676], [-2.38, 2.172, 11.762], [-9.134, 2.132, 11.798], [-0.158, 3.947, 11.873], [-4.026, 4.938, 11.902], [-7.471, 4.95, 11.94], [-11.91, 4.983, 12.02], [-5.731, 4.946, 13.394], [-8.182, 3.574, 13.541], [-3.297, 3.609, 13.563], [-3.3, 0.852, 13.572], [-13.014, 3.65, 13.588], [-15.442, 5.094, 13.614], [-8.144, 0.849, 13.623], [-13.01, 0.896, 13.605], [-0.853, 2.299, 13.642], [-17.813, 0.976, 13.73], [-17.859, 3.767, 13.723], [-10.614, 2.263, 13.749], [-15.438, 2.296, 13.776], [-5.724, 2.261, 13.82], [-10.402, 5.006, 13.838], [-0.972, 5.158, 13.826], [-14.563, 3.684, 15.808], [-4.923, 0.884, 15.823], [-14.575, 0.936, 15.83], [-4.909, 3.659, 15.827], [-2.535, 5.011, 15.85], [-7.326, 2.278, 15.859], [-12.111, 5.024, 15.849], [-0.083, 0.98, 15.878], [-17.0, 2.357, 15.866], [-9.708, 3.629, 15.892], [-0.108, 3.71, 15.879], [-9.712, 0.93, 15.901], [-12.198, 2.296, 15.828], [-16.986, 5.074, 15.869], [-2.476, 2.289, 15.862], [-7.311, 5.003, 15.908], [-0.908, 2.312, 18.029], [-15.398, 5.045, 18.004], [-10.589, 2.29, 18.04], [-5.727, 5.017, 18.006], [-3.301, 0.93, 18.005], [-17.802, 3.698, 18.024], [-12.971, 0.936, 18.008], [-8.12, 3.654, 18.034], [-3.303, 3.649, 18.015], [-17.796, 0.95, 18.019], [-12.971, 3.661, 18.01], [-8.119, 0.909, 18.033], [-5.707, 2.283, 17.973], [-0.888, 5.049, 18.03], [-15.375, 2.316, 18.018], [-10.543, 5.026, 18.034], [-4.915, 3.652, 20.176], [-0.073, 0.94, 20.178], [-14.577, 3.676, 20.176], [-9.742, 0.921, 20.192], [-4.914, 0.927, 20.174], [-0.074, 3.684, 20.178], [-14.579, 0.946, 20.175], [-9.743, 3.662, 20.192], [-2.5, 2.301, 20.182], [-16.997, 5.053, 20.178], [-12.168, 2.304, 20.186], [-7.326, 5.025, 20.2], [-7.306, 2.287, 20.19], [-2.481, 5.037, 20.176], [-16.977, 2.316, 20.176], [-12.146, 5.036, 20.181], [-0.902, 2.31, 22.337], [-15.4, 5.045, 22.341], [-10.569, 2.292, 22.355], [-5.738, 5.023, 22.346], [-3.302, 0.936, 22.336], [-17.804, 3.688, 22.333], [-12.968, 0.941, 22.342], [-8.132, 3.659, 22.359], [-3.303, 3.668, 22.339], [-17.803, 0.945, 22.333], [-12.968, 3.668, 22.351], [-8.131, 0.915, 22.357], [-5.719, 2.29, 22.337], [-0.879, 5.047, 22.333], [-15.379, 2.313, 22.336], [-10.548, 5.027, 22.348], [-4.913, 3.643, 24.507], [-0.073, 0.942, 24.49], [-14.587, 3.678, 24.52], [-9.745, 0.904, 24.515], [-4.911, 0.923, 24.498], [-0.073, 3.694, 24.489], [-14.578, 0.955, 24.5], [-9.752, 3.657, 24.53], [-2.506, 2.311, 24.495], [-16.996, 5.061, 24.485], [-12.16, 2.301, 24.514], [-7.34, 5.018, 24.554], [-7.317, 2.282, 24.525], [-2.465, 5.049, 24.495], [-16.974, 2.32, 24.482], [-12.145, 5.06, 24.506]]}, "structure_relaxed_in_r2scan": {"lattice_angstrom": [[0.0, 5.472, 0.0], [-19.346, 0.0, 0.0], [6.372, 2.462, 42.447]], "species": ["W", "W", "W", "W", "Rh", "Rh", "Rh", "Rh", "Rh", "Rh", "Rh", "Rh", "Rh", "Rh", "Rh", "Rh", "W", "Rh", "Al", "W", "W", "Rh", "Rh", "Rh", "Rh", "Rh", "Rh", "Rh", "Rh", "Rh", "Rh", "Rh", "P", "P", "P", "P", "P", "Al", "Al", "Al", "Al", "Rh", "P", "P", "Al", "Al", "P", "P", "P", "Al", "Al", "Al", "Al", "Al", "Al", "Al", "Al", "P", "P", "P", "P", "P", "Al", "P", "Al", "P", "Al", "P", "Al", "P", "Al", "P", "Al", "P", "Al", "P", "Al", "P", "Al", "P", "Al", "P", "Al", "P", "Al", "P", "Al", "P", "Al", "P", "Al", "P", "Al", "P", "Al", "P", "Al", "P", "Al", "P", "Al", "P", "Al", "P", "Al", "P", "Al", "P", "Al", "P", "Al", "P", "Al", "P", "Al", "P", "Al", "P", "Al", "P", "Al", "P", "Al", "P", "Al", "P", "Al", "P", "Al", "P", "Al", "P", "P", "P", "P", "P", "P", "Al", "Al", "Al", "Al", "Al", "Al", "P", "Al", "Al", "P", "P", "P", "Al", "Al", "P", "Rh", "P", "Al", "Al", "Al", "Al", "P", "P", "P", "P", "Rh", "Rh", "Rh", "Rh", "Rh", "Rh", "Rh", "Rh", "Rh", "Rh", "Rh", "Rh", "W", "Al", "W", "W", "Rh", "Rh", "Rh", "Rh", "Rh", "Rh", "Rh", "Rh", "Rh", "Rh", "Rh", "Rh", "W", "W", "W", "W", "Rh", "Rh", "Rh", "Rh", "Rh", "Rh", "Rh", "Rh", "Rh", "Rh", "Rh", "Rh", "W", "W", "W", "W", "Rh", "Rh", "Rh", "Rh", "Rh", "Rh", "Rh", "Rh", "W", "W", "W", "W", "Rh", "Rh", "Rh", "Rh", "Rh", "Rh", "Rh", "Rh", "Rh", "Rh", "Rh", "Rh", "Rh", "Rh", "Rh", "Rh", "W", "W", "W", "W", "Rh", "Rh", "Rh", "Rh", "Rh", "Rh", "Rh", "Rh", "W", "W", "W", "W", "Rh", "Rh", "Rh", "Rh"], "cartesian_positions_angstrom": [[-12.108, 5.268, -15.873], [-16.937, 2.551, -15.823], [-2.441, 5.311, -15.824], [-7.246, 2.589, -15.839], [-4.834, 1.22, -15.85], [-19.297, 1.246, -15.827], [-7.276, 5.32, -15.867], [-12.073, 2.558, -15.845], [-4.833, 3.97, -15.853], [-14.51, 3.939, -15.828], [-16.906, 5.268, -15.819], [-9.672, 3.955, -15.834], [-9.658, 1.266, -15.802], [-14.489, 1.153, -15.811], [-2.412, 2.64, -15.815], [-0.03, 3.993, -15.773], [-4.028, 2.558, -13.824], [-1.596, 1.175, -13.786], [-13.692, 2.545, -13.83], [-18.489, 5.395, -13.782], [-8.905, 5.389, -13.826], [-6.468, 1.22, -13.724], [-6.394, 3.986, -13.71], [-11.352, 1.127, -13.67], [-4.034, 5.372, -13.642], [-8.776, 2.746, -13.576], [-18.589, 2.542, -13.537], [-16.144, 1.081, -13.571], [-11.235, 3.89, -13.568], [-16.124, 3.869, -13.592], [-13.714, 5.199, -13.421], [-1.664, 3.964, -13.477], [-11.974, 5.207, -11.947], [-15.388, 5.153, -11.892], [-19.277, 4.144, -11.864], [-7.727, 4.097, -11.813], [-3.61, 4.032, -11.808], [-10.413, 2.263, -11.77], [-1.865, 2.251, -11.709], [-16.955, 2.401, -11.743], [-5.853, 2.467, -11.72], [-8.126, 0.963, -11.588], [-13.555, 1.696, -9.761], [-5.745, 1.28, -9.671], [-19.23, 5.411, -9.764], [-3.809, 5.355, -9.768], [-9.724, 1.375, -9.678], [-1.868, 1.243, -9.634], [-17.377, 1.438, -9.637], [-11.791, 0.201, -9.593], [-15.338, 0.229, -9.554], [-7.68, 5.332, -9.561], [-5.752, 2.669, -7.743], [-1.892, 2.705, -7.75], [-13.549, 2.762, -7.729], [-9.716, 2.757, -7.76], [-17.382, 2.786, -7.708], [-11.626, 4.148, -7.766], [0.019, 4.109, -7.775], [-3.841, 4.056, -7.782], [-15.463, 4.163, -7.744], [-7.717, 4.017, -7.68], [-11.615, 0.008, -5.807], [-13.538, 1.387, -5.792], [-7.744, 0.009, -5.792], [-9.678, 1.379, -5.822], [-3.85, -0.028, -5.827], [-5.787, 1.341, -5.799], [0.012, 0.001, -5.816], [-1.927, 1.361, -5.807], [-15.468, 0.02, -5.793], [-17.408, 1.381, -5.802], [-9.673, 2.736, -3.869], [-11.608, 4.104, -3.869], [-5.804, 2.736, -3.869], [-7.738, 4.104, -3.869], [-1.935, 2.736, -3.869], [-3.869, 4.104, -3.869], [-17.412, 2.736, -3.869], [0.0, 4.104, -3.869], [-13.542, 2.736, -3.869], [-15.477, 4.104, -3.869], [-7.738, 0.0, -1.935], [-9.673, 1.368, -1.935], [-3.869, 0.0, -1.935], [-5.804, 1.368, -1.935], [0.0, 0.0, -1.935], [-1.935, 1.368, -1.935], [-15.477, 0.0, -1.935], [-17.412, 1.368, -1.935], [-11.608, 0.0, -1.935], [-13.542, 1.368, -1.935], [-5.804, 2.736, 0.0], [-7.738, 4.104, 0.0], [-1.935, 2.736, 0.0], [-3.869, 4.104, 0.0], [-17.412, 2.736, 0.0], [0.0, 4.104, 0.0], [-13.542, 2.736, 0.0], [-15.477, 4.104, 0.0], [-9.673, 2.736, 0.0], [-11.608, 4.104, 0.0], [-3.869, 0.0, 1.935], [-5.804, 1.368, 1.935], [0.0, 0.0, 1.935], [-1.935, 1.368, 1.935], [-15.477, 0.0, 1.935], [-17.412, 1.368, 1.935], [-11.608, 0.0, 1.935], [-13.542, 1.368, 1.935], [-7.738, 0.0, 1.935], [-9.673, 1.368, 1.935], [-1.935, 2.736, 3.869], [-3.869, 4.104, 3.869], [-17.412, 2.736, 3.869], [0.0, 4.104, 3.869], [-13.542, 2.736, 3.869], [-15.477, 4.104, 3.869], [-9.673, 2.736, 3.869], [-11.608, 4.104, 3.869], [-5.804, 2.736, 3.869], [-7.738, 4.104, 3.869], [-0.02, -0.021, 5.829], [-1.941, 1.363, 5.809], [-15.48, -0.001, 5.803], [-17.425, 1.343, 5.786], [-11.592, -0.007, 5.832], [-13.533, 1.355, 5.795], [-7.727, 0.006, 5.814], [-9.668, 1.381, 5.82], [-3.876, -0.009, 5.815], [-5.8, 1.373, 5.796], [-15.495, 4.063, 7.713], [-3.879, 4.096, 7.753], [-7.705, 4.13, 7.766], [-0.012, 4.058, 7.772], [-11.6, 4.096, 7.805], [-13.551, 2.74, 7.706], [-9.633, 2.776, 7.745], [-17.426, 2.698, 7.708], [-1.952, 2.718, 7.756], [-5.799, 2.706, 7.765], [-4.007, 5.597, 9.585], [-13.58, 1.316, 9.58], [-7.569, 5.617, 9.619], [-15.491, 5.337, 9.686], [-17.454, 1.282, 9.603], [-1.951, 1.309, 9.662], [-9.622, 1.383, 9.652], [-11.601, 5.526, 9.709], [-0.032, 5.328, 9.769], [-5.783, 1.615, 9.802], [-17.375, 5.09, 11.395], [-15.402, 3.81, 11.68], [-17.448, 2.357, 11.67], [-13.479, 2.246, 11.7], [-2.405, 2.207, 11.776], [-9.15, 2.175, 11.81], [-0.177, 3.968, 11.875], [-4.025, 4.945, 11.913], [-7.444, 4.97, 11.958], [-11.928, 4.97, 12.036], [-5.709, 4.977, 13.444], [-8.178, 3.629, 13.594], [-3.283, 3.651, 13.618], [-3.276, 0.86, 13.598], [-13.01, 3.662, 13.619], [-15.441, 5.108, 13.608], [-8.148, 0.861, 13.647], [-12.99, 0.903, 13.637], [-0.827, 2.316, 13.619], [-17.818, 0.955, 13.726], [-17.834, 3.752, 13.716], [-10.601, 2.284, 13.743], [-15.435, 2.316, 13.808], [-5.714, 2.278, 13.851], [-10.409, 5.022, 13.85], [-0.962, 5.146, 13.839], [-14.576, 3.693, 15.812], [-4.932, 0.892, 15.845], [-14.589, 0.942, 15.812], [-4.918, 3.674, 15.853], [-2.532, 5.024, 15.86], [-7.337, 2.282, 15.862], [-12.106, 5.026, 15.85], [-0.098, 0.974, 15.867], [-17.014, 2.348, 15.851], [-9.727, 3.642, 15.896], [-0.092, 3.711, 15.866], [-9.73, 0.95, 15.902], [-12.194, 2.299, 15.818], [-16.999, 5.075, 15.856], [-2.481, 2.3, 15.853], [-7.32, 5.01, 15.897], [-0.898, 2.318, 18.01], [-15.402, 5.056, 17.989], [-10.584, 2.298, 18.045], [-5.716, 5.024, 18.015], [-3.299, 0.936, 18.0], [-17.796, 3.696, 18.014], [-12.972, 0.939, 18.002], [-8.126, 3.659, 18.027], [-3.302, 3.662, 18.015], [-17.798, 0.949, 18.008], [-12.97, 3.669, 18.006], [-8.128, 0.918, 18.024], [-5.71, 2.29, 17.96], [-0.89, 5.053, 18.018], [-15.372, 2.317, 18.004], [-10.554, 5.032, 18.024], [-4.921, 3.661, 20.156], [-0.074, 0.945, 20.153], [-14.584, 3.684, 20.153], [-9.745, 0.931, 20.176], [-4.917, 0.925, 20.156], [-0.075, 3.679, 20.152], [-14.583, 0.944, 20.155], [-9.748, 3.661, 20.176], [-2.495, 2.304, 20.158], [-16.993, 5.054, 20.157], [-12.172, 2.304, 20.164], [-7.325, 5.027, 20.174], [-7.327, 2.288, 20.163], [-2.495, 5.041, 20.154], [-16.994, 2.319, 20.154], [-12.164, 5.04, 20.166], [-0.887, 2.311, 22.298], [-15.383, 5.043, 22.31], [-10.554, 2.297, 22.324], [-5.725, 5.028, 22.32], [-3.304, 0.938, 22.303], [-17.807, 3.686, 22.298], [-12.963, 0.939, 22.317], [-8.136, 3.658, 22.322], [-3.307, 3.675, 22.301], [-17.798, 0.95, 22.297], [-12.972, 3.674, 22.325], [-8.132, 0.921, 22.319], [-5.724, 2.292, 22.306], [-0.885, 5.045, 22.295], [-15.384, 2.315, 22.304], [-10.56, 5.03, 22.318], [-4.911, 3.645, 24.458], [-0.074, 0.938, 24.438], [-14.591, 3.678, 24.486], [-9.748, 0.915, 24.461], [-4.918, 0.928, 24.459], [-0.083, 3.688, 24.441], [-14.586, 0.956, 24.447], [-9.757, 3.659, 24.481], [-2.503, 2.311, 24.442], [-16.998, 5.053, 24.439], [-12.165, 2.302, 24.47], [-7.34, 5.019, 24.518], [-7.325, 2.283, 24.459], [-2.474, 5.043, 24.439], [-16.978, 2.324, 24.444], [-12.153, 5.06, 24.485]]}}, {"contact_face": "(20-21)", "contact_strains_percent": [0.1, -2.2], "area_angstrom2": 105.9, "formula": "Al66P65Rh87W26", "electron_barrier_eV": 0.69, "hole_barrier_eV": 1.57, "interface_energy_J_per_m2": 0.92, "k_mesh": [6, 2, 1], "largest_force_eV_per_angstrom": 0.114, "relaxation_settled": true, "thickest_mixed_layer_angstrom": 2.1, "contact_atoms": 113, "contact_atoms_over_3.6_angstrom_from_the_semiconductors": 68, "structure_from_the_learned_potential": {"lattice_angstrom": [[0.0, 5.472, 0.0], [-19.346, 0.0, 0.0], [-4.176, -1.342, 39.945]], "species": ["Rh", "Rh", "Rh", "W", "Rh", "Rh", "W", "Rh", "Rh", "Rh", "Rh", "W", "Rh", "Rh", "Rh", "W", "Rh", "W", "Rh", "Rh", "W", "Rh", "Rh", "Rh", "Rh", "W", "Rh", "Rh", "Rh", "Al", "Rh", "P", "Al", "Rh", "Al", "P", "P", "P", "Al", "Al", "P", "Rh", "Rh", "P", "P", "Al", "Al", "P", "P", "Al", "Al", "P", "Al", "Al", "Al", "Al", "Al", "Al", "P", "P", "P", "P", "P", "Al", "P", "Al", "P", "Al", "P", "Al", "P", "Al", "P", "Al", "P", "Al", "P", "Al", "P", "Al", "P", "Al", "P", "Al", "P", "Al", "P", "Al", "P", "Al", "P", "Al", "P", "Al", "P", "Al", "P", "Al", "P", "Al", "P", "Al", "P", "Al", "P", "Al", "P", "Al", "P", "Al", "P", "Al", "P", "Al", "P", "Al", "P", "Al", "P", "Al", "P", "Al", "P", "Al", "P", "Al", "P", "Al", "P", "Al", "P", "Al", "P", "P", "P", "P", "P", "Al", "Al", "Al", "P", "Al", "Al", "Al", "P", "Al", "Al", "P", "P", "Al", "Al", "P", "P", "Rh", "P", "Al", "Rh", "Al", "P", "P", "P", "Al", "Al", "P", "Rh", "Rh", "Rh", "Rh", "Rh", "Rh", "Al", "W", "Al", "Rh", "Rh", "Rh", "Rh", "W", "W", "Rh", "Rh", "Rh", "Rh", "Rh", "Rh", "Rh", "W", "W", "Rh", "Rh", "Rh", "Rh", "Rh", "Rh", "W", "W", "Rh", "Rh", "Rh", "Rh", "W", "W", "Rh", "Rh", "Rh", "Rh", "Rh", "Rh", "Rh", "Rh", "W", "W", "Rh", "Rh", "Rh", "Rh", "W", "W", "Rh", "Rh", "Rh", "Rh", "Rh", "Rh", "Rh", "Rh", "W", "W", "Rh", "Rh", "Rh", "Rh", "W", "W", "Rh", "Rh", "Rh", "Rh", "Rh", "Rh", "Rh", "Rh", "W", "W"], "cartesian_positions_angstrom": [[-7.38, 4.038, -16.033], [-12.136, 5.4, -16.022], [-16.968, 1.294, -15.982], [-2.463, 5.41, -15.9], [-16.939, 4.031, -15.953], [-7.342, 1.268, -16.005], [-12.155, 2.603, -15.911], [-2.472, 2.695, -15.978], [-19.216, 5.415, -15.634], [-4.731, 4.05, -15.698], [-14.373, 1.252, -15.653], [-19.198, 2.694, -15.561], [-9.592, 2.63, -15.607], [-4.7, 1.303, -15.645], [-14.319, 3.989, -15.574], [-9.605, 5.409, -15.495], [-6.288, 2.665, -13.992], [-6.226, 5.35, -13.975], [-11.29, 4.014, -13.904], [-1.389, 1.369, -13.852], [-15.7, 2.607, -13.857], [-11.175, 1.287, -13.82], [-1.447, 4.086, -13.801], [-15.777, 5.368, -13.766], [-18.086, 4.035, -13.591], [-3.739, 2.859, -13.651], [-18.029, 1.329, -13.561], [-8.553, 3.939, -13.523], [-8.44, 1.226, -13.462], [-13.454, 0.621, -13.382], [-3.787, 5.602, -13.199], [-0.149, 5.423, -12.352], [-10.045, 2.606, -11.952], [-13.394, 2.723, -11.929], [-5.474, 1.636, -11.937], [-7.463, 5.076, -11.924], [-15.292, 4.026, -11.893], [-11.921, 4.404, -11.777], [-2.362, 1.813, -11.704], [-17.423, 2.698, -11.576], [-3.69, 4.012, -11.557], [-9.869, 5.33, -11.482], [-17.248, 5.23, -11.318], [-13.535, 1.503, -9.885], [-9.674, 1.601, -9.759], [-19.257, 5.429, -9.743], [-15.39, 5.526, -9.678], [-5.747, 1.308, -9.623], [-17.404, 1.461, -9.592], [-7.813, 5.578, -9.618], [-11.617, 5.64, -9.622], [-1.925, 1.216, -9.533], [-3.866, 5.314, -9.548], [-13.54, 2.741, -7.839], [-5.814, 2.732, -7.73], [-1.905, 2.705, -7.689], [-9.731, 2.789, -7.708], [-17.356, 2.781, -7.646], [-19.328, 4.074, -7.781], [-7.762, 4.1, -7.774], [-11.637, 4.162, -7.772], [-15.435, 4.146, -7.757], [-3.859, 4.017, -7.633], [-11.63, 0.01, -5.796], [-13.532, 1.409, -5.849], [-7.753, -0.008, -5.805], [-9.683, 1.369, -5.819], [-3.873, 0.009, -5.77], [-5.823, 1.357, -5.81], [0.015, -0.021, -5.816], [-1.917, 1.34, -5.781], [-15.435, 0.012, -5.794], [-17.394, 1.35, -5.785], [-9.673, 2.736, -3.869], [-11.608, 4.104, -3.869], [-5.804, 2.736, -3.869], [-7.738, 4.104, -3.869], [-1.935, 2.736, -3.869], [-3.869, 4.104, -3.869], [-17.412, 2.736, -3.869], [0.0, 4.104, -3.869], [-13.542, 2.736, -3.869], [-15.477, 4.104, -3.869], [-7.738, 0.0, -1.935], [-9.673, 1.368, -1.935], [-3.869, 0.0, -1.935], [-5.804, 1.368, -1.935], [0.0, 0.0, -1.935], [-1.935, 1.368, -1.935], [-15.477, 0.0, -1.935], [-17.412, 1.368, -1.935], [-11.608, 0.0, -1.935], [-13.542, 1.368, -1.935], [-5.804, 2.736, 0.0], [-7.738, 4.104, 0.0], [-1.935, 2.736, 0.0], [-3.869, 4.104, 0.0], [-17.412, 2.736, 0.0], [0.0, 4.104, 0.0], [-13.542, 2.736, 0.0], [-15.477, 4.104, 0.0], [-9.673, 2.736, 0.0], [-11.608, 4.104, 0.0], [-3.869, 0.0, 1.935], [-5.804, 1.368, 1.935], [0.0, 0.0, 1.935], [-1.935, 1.368, 1.935], [-15.477, 0.0, 1.935], [-17.412, 1.368, 1.935], [-11.608, 0.0, 1.935], [-13.542, 1.368, 1.935], [-7.738, 0.0, 1.935], [-9.673, 1.368, 1.935], [-1.935, 2.736, 3.869], [-3.869, 4.104, 3.869], [-17.412, 2.736, 3.869], [0.0, 4.104, 3.869], [-13.542, 2.736, 3.869], [-15.477, 4.104, 3.869], [-9.673, 2.736, 3.869], [-11.608, 4.104, 3.869], [-5.804, 2.736, 3.869], [-7.738, 4.104, 3.869], [0.011, -0.006, 5.809], [-1.922, 1.374, 5.831], [-15.513, -0.048, 5.844], [-17.41, 1.355, 5.805], [-11.632, 0.035, 5.768], [-13.585, 1.354, 5.778], [-7.738, 0.0, 5.79], [-9.67, 1.363, 5.8], [-3.84, 0.002, 5.796], [-5.795, 1.359, 5.804], [-11.644, 4.093, 7.662], [-3.82, 4.103, 7.744], [-7.756, 4.099, 7.743], [-19.317, 4.069, 7.739], [-5.766, 2.802, 7.668], [-13.585, 2.765, 7.661], [-9.73, 2.779, 7.68], [-15.538, 4.068, 7.835], [-1.875, 2.724, 7.786], [-17.436, 2.624, 7.808], [-7.841, 0.206, 9.49], [-13.524, 1.256, 9.459], [-3.839, 5.52, 9.63], [-11.582, 5.332, 9.639], [-5.839, 1.473, 9.621], [-9.834, 1.444, 9.606], [-15.598, 5.606, 9.684], [-19.148, 5.317, 9.718], [-1.837, 1.329, 9.737], [-17.484, 1.471, 9.841], [-5.496, 5.43, 11.602], [-3.407, 4.283, 11.64], [-5.844, 2.725, 11.671], [-3.413, 1.985, 11.683], [-13.45, 1.847, 11.644], [-7.897, 5.154, 11.748], [-11.083, 4.328, 11.887], [-18.756, 4.139, 11.923], [-10.41, 1.606, 11.905], [-0.88, 1.349, 11.96], [-15.34, 5.205, 12.066], [-7.178, 1.305, 13.346], [-16.887, 4.039, 13.335], [-12.103, 2.832, 13.321], [-12.22, 5.599, 13.341], [-2.453, 5.465, 13.441], [-9.518, 5.365, 13.493], [-17.059, 1.362, 13.525], [-7.25, 3.923, 13.607], [-2.292, 2.903, 13.634], [-4.622, 3.876, 13.676], [-14.568, 1.4, 13.655], [-19.19, 2.714, 13.712], [-19.138, 5.453, 13.765], [-14.303, 4.087, 13.879], [-4.677, 1.209, 13.927], [-9.455, 2.677, 13.865], [-6.177, 5.349, 15.556], [-15.895, 5.435, 15.545], [-15.888, 2.732, 15.555], [-11.027, 1.286, 15.51], [-6.168, 2.622, 15.599], [-1.315, 4.091, 15.61], [-11.057, 4.117, 15.519], [-1.323, 1.28, 15.625], [-3.549, 2.641, 15.891], [-18.135, 1.357, 15.926], [-13.287, 5.449, 15.861], [-13.246, 2.676, 15.869], [-8.455, 4.104, 15.911], [-3.58, 5.396, 15.94], [-8.444, 1.304, 15.838], [-18.098, 4.09, 15.894], [-0.254, 5.438, 17.694], [-9.949, 2.69, 17.601], [-0.264, 2.704, 17.682], [-9.95, 5.447, 17.639], [-5.094, 1.302, 17.699], [-14.793, 4.062, 17.609], [-5.087, 4.03, 17.681], [-14.774, 1.33, 17.641], [-2.502, 1.315, 18.045], [-12.191, 4.067, 17.968], [-7.331, 5.427, 18.01], [-17.01, 2.701, 18.015], [-7.345, 2.677, 18.006], [-17.006, 5.431, 18.016], [-2.484, 4.05, 18.061], [-12.178, 1.339, 17.989], [-4.009, 5.42, 19.794], [-13.688, 2.69, 19.743], [-4.012, 2.686, 19.789], [-13.687, 5.431, 19.736], [-8.849, 1.329, 19.751], [-18.504, 4.051, 19.786], [-8.847, 4.064, 19.741], [-18.506, 1.323, 19.78], [-6.253, 1.322, 20.122], [-15.911, 4.058, 20.104], [-11.09, 5.433, 20.088], [-1.402, 2.689, 20.134], [-11.088, 2.694, 20.08], [-1.397, 5.417, 20.146], [-6.246, 4.066, 20.124], [-15.907, 1.328, 20.118], [-7.765, 5.431, 21.86], [-17.417, 2.684, 21.862], [-7.763, 2.708, 21.844], [-17.425, 5.418, 21.848], [-12.613, 1.318, 21.839], [-2.91, 4.058, 21.892], [-12.606, 4.062, 21.845], [-2.9, 1.329, 21.904], [-10.007, 1.33, 22.185], [-0.311, 4.044, 22.223], [-14.829, 5.425, 22.201], [-5.158, 2.71, 22.235], [-14.824, 2.671, 22.224], [-5.159, 5.422, 22.244], [-10.017, 4.08, 22.175], [-0.276, 1.337, 22.28]]}, "structure_relaxed_in_r2scan": {"lattice_angstrom": [[0.0, 5.472, 0.0], [-19.346, 0.0, 0.0], [-4.198, -1.353, 39.89]], "species": ["Rh", "Rh", "Rh", "W", "Rh", "Rh", "W", "Rh", "Rh", "Rh", "Rh", "W", "Rh", "Rh", "Rh", "W", "Rh", "W", "Rh", "Rh", "W", "Rh", "Rh", "Rh", "Rh", "W", "Rh", "Rh", "Rh", "Al", "Rh", "P", "Al", "Rh", "Al", "P", "P", "P", "Al", "Al", "P", "Rh", "Rh", "P", "P", "Al", "Al", "P", "P", "Al", "Al", "P", "Al", "Al", "Al", "Al", "Al", "Al", "P", "P", "P", "P", "P", "Al", "P", "Al", "P", "Al", "P", "Al", "P", "Al", "P", "Al", "P", "Al", "P", "Al", "P", "Al", "P", "Al", "P", "Al", "P", "Al", "P", "Al", "P", "Al", "P", "Al", "P", "Al", "P", "Al", "P", "Al", "P", "Al", "P", "Al", "P", "Al", "P", "Al", "P", "Al", "P", "Al", "P", "Al", "P", "Al", "P", "Al", "P", "Al", "P", "Al", "P", "Al", "P", "Al", "P", "Al", "P", "Al", "P", "Al", "P", "Al", "P", "P", "P", "P", "P", "Al", "Al", "Al", "P", "Al", "Al", "Al", "P", "Al", "Al", "P", "P", "Al", "Al", "P", "P", "Rh", "P", "Al", "Rh", "Al", "P", "P", "P", "Al", "Al", "P", "Rh", "Rh", "Rh", "Rh", "Rh", "Rh", "Al", "W", "Al", "Rh", "Rh", "Rh", "Rh", "W", "W", "Rh", "Rh", "Rh", "Rh", "Rh", "Rh", "Rh", "W", "W", "Rh", "Rh", "Rh", "Rh", "Rh", "Rh", "W", "W", "Rh", "Rh", "Rh", "Rh", "W", "W", "Rh", "Rh", "Rh", "Rh", "Rh", "Rh", "Rh", "Rh", "W", "W", "Rh", "Rh", "Rh", "Rh", "W", "W", "Rh", "Rh", "Rh", "Rh", "Rh", "Rh", "Rh", "Rh", "W", "W", "Rh", "Rh", "Rh", "Rh", "W", "W", "Rh", "Rh", "Rh", "Rh", "Rh", "Rh", "Rh", "Rh", "W", "W"], "cartesian_positions_angstrom": [[-7.359, 4.048, -16.017], [-12.137, 5.422, -16.023], [-16.955, 1.293, -15.97], [-2.447, 5.439, -15.911], [-16.926, 4.034, -15.953], [-7.332, 1.3, -16.015], [-12.139, 2.634, -15.91], [-2.458, 2.698, -15.951], [-19.203, 5.432, -15.609], [-4.719, 4.056, -15.659], [-14.375, 1.276, -15.661], [-19.163, 2.686, -15.535], [-9.583, 2.667, -15.607], [-4.691, 1.312, -15.624], [-14.32, 4.016, -15.588], [-9.626, 5.414, -15.479], [-6.279, 2.664, -13.984], [-6.231, 5.376, -13.977], [-11.285, 4.05, -13.904], [-1.38, 1.373, -13.836], [-15.751, 2.634, -13.893], [-11.162, 1.346, -13.836], [-1.434, 4.092, -13.846], [-15.774, 5.37, -13.779], [-18.093, 4.053, -13.577], [-3.734, 2.843, -13.642], [-18.026, 1.309, -13.545], [-8.534, 3.986, -13.533], [-8.42, 1.241, -13.489], [-13.425, 0.616, -13.443], [-3.798, 5.612, -13.211], [-0.202, 5.415, -12.346], [-9.976, 2.591, -11.96], [-13.414, 2.7, -11.887], [-5.471, 1.673, -11.906], [-7.465, 5.131, -11.939], [-15.304, 4.018, -11.912], [-11.887, 4.309, -11.754], [-2.331, 1.805, -11.682], [-17.415, 2.717, -11.583], [-3.634, 4.012, -11.558], [-9.892, 5.317, -11.458], [-17.228, 5.265, -11.311], [-13.542, 1.466, -9.87], [-9.698, 1.559, -9.759], [-19.281, 5.427, -9.78], [-15.409, 5.509, -9.686], [-5.753, 1.295, -9.601], [-17.426, 1.456, -9.604], [-7.814, 5.566, -9.627], [-11.633, 5.584, -9.638], [-1.937, 1.214, -9.504], [-3.867, 5.311, -9.558], [-13.547, 2.718, -7.839], [-5.81, 2.732, -7.732], [-1.91, 2.715, -7.688], [-9.729, 2.762, -7.732], [-17.37, 2.764, -7.671], [-19.329, 4.078, -7.797], [-7.766, 4.088, -7.779], [-11.641, 4.136, -7.766], [-15.444, 4.13, -7.759], [-3.862, 4.027, -7.628], [-11.632, 0.002, -5.81], [-13.538, 1.399, -5.836], [-7.756, -0.014, -5.822], [-9.686, 1.365, -5.814], [-3.874, 0.015, -5.779], [-5.826, 1.359, -5.802], [0.014, -0.023, -5.834], [-1.916, 1.344, -5.775], [-15.444, 0.004, -5.808], [-17.398, 1.352, -5.785], [-9.673, 2.736, -3.869], [-11.608, 4.104, -3.869], [-5.804, 2.736, -3.869], [-7.738, 4.104, -3.869], [-1.935, 2.736, -3.869], [-3.869, 4.104, -3.869], [-17.412, 2.736, -3.869], [0.0, 4.104, -3.869], [-13.542, 2.736, -3.869], [-15.477, 4.104, -3.869], [-7.738, 0.0, -1.935], [-9.673, 1.368, -1.935], [-3.869, 0.0, -1.935], [-5.804, 1.368, -1.935], [0.0, 0.0, -1.935], [-1.935, 1.368, -1.935], [-15.477, 0.0, -1.935], [-17.412, 1.368, -1.935], [-11.608, 0.0, -1.935], [-13.542, 1.368, -1.935], [-5.804, 2.736, 0.0], [-7.738, 4.104, 0.0], [-1.935, 2.736, 0.0], [-3.869, 4.104, 0.0], [-17.412, 2.736, 0.0], [0.0, 4.104, 0.0], [-13.542, 2.736, 0.0], [-15.477, 4.104, 0.0], [-9.673, 2.736, 0.0], [-11.608, 4.104, 0.0], [-3.869, 0.0, 1.935], [-5.804, 1.368, 1.935], [0.0, 0.0, 1.935], [-1.935, 1.368, 1.935], [-15.477, 0.0, 1.935], [-17.412, 1.368, 1.935], [-11.608, 0.0, 1.935], [-13.542, 1.368, 1.935], [-7.738, 0.0, 1.935], [-9.673, 1.368, 1.935], [-1.935, 2.736, 3.869], [-3.869, 4.104, 3.869], [-17.412, 2.736, 3.869], [0.0, 4.104, 3.869], [-13.542, 2.736, 3.869], [-15.477, 4.104, 3.869], [-9.673, 2.736, 3.869], [-11.608, 4.104, 3.869], [-5.804, 2.736, 3.869], [-7.738, 4.104, 3.869], [0.01, -0.004, 5.818], [-1.923, 1.379, 5.834], [-15.512, -0.048, 5.852], [-17.409, 1.361, 5.808], [-11.631, 0.035, 5.781], [-13.586, 1.354, 5.777], [-7.738, -0.006, 5.808], [-9.669, 1.364, 5.799], [-3.844, 0.004, 5.806], [-5.799, 1.365, 5.81], [-11.654, 4.094, 7.671], [-3.826, 4.103, 7.744], [-7.761, 4.094, 7.758], [-19.312, 4.075, 7.742], [-5.767, 2.786, 7.706], [-13.579, 2.752, 7.676], [-9.741, 2.775, 7.693], [-15.532, 4.063, 7.834], [-1.873, 2.728, 7.806], [-17.437, 2.622, 7.824], [-7.869, 0.206, 9.505], [-13.519, 1.238, 9.467], [-3.804, 5.511, 9.631], [-11.573, 5.315, 9.668], [-5.848, 1.445, 9.639], [-9.854, 1.444, 9.618], [-15.586, 5.593, 9.687], [-19.156, 5.329, 9.723], [-1.839, 1.347, 9.757], [-17.469, 1.462, 9.852], [-5.468, 5.455, 11.597], [-3.379, 4.312, 11.615], [-5.851, 2.756, 11.645], [-3.426, 2.016, 11.746], [-13.455, 1.861, 11.66], [-7.911, 5.181, 11.773], [-11.043, 4.298, 11.886], [-18.774, 4.148, 11.934], [-10.391, 1.635, 11.921], [-0.899, 1.343, 12.002], [-15.319, 5.16, 12.056], [-7.188, 1.312, 13.326], [-16.879, 3.986, 13.336], [-12.122, 2.852, 13.336], [-12.2, 5.605, 13.313], [-2.462, 5.517, 13.499], [-9.532, 5.4, 13.535], [-17.056, 1.326, 13.562], [-7.241, 3.95, 13.615], [-2.29, 2.966, 13.661], [-4.63, 3.922, 13.691], [-14.562, 1.341, 13.684], [-19.194, 2.695, 13.741], [-19.13, 5.429, 13.792], [-14.31, 4.106, 13.914], [-4.7, 1.273, 13.951], [-9.456, 2.707, 13.864], [-6.176, 5.364, 15.548], [-15.89, 5.438, 15.57], [-15.88, 2.705, 15.564], [-11.024, 1.316, 15.484], [-6.197, 2.641, 15.601], [-1.325, 4.085, 15.636], [-11.051, 4.117, 15.51], [-1.322, 1.278, 15.618], [-3.569, 2.633, 15.897], [-18.143, 1.349, 15.94], [-13.258, 5.46, 15.858], [-13.236, 2.692, 15.862], [-8.442, 4.106, 15.923], [-3.589, 5.402, 15.953], [-8.455, 1.322, 15.849], [-18.09, 4.064, 15.911], [-0.267, 5.456, 17.685], [-9.941, 2.7, 17.584], [-0.261, 2.705, 17.686], [-9.954, 5.45, 17.62], [-5.102, 1.303, 17.693], [-14.792, 4.064, 17.586], [-5.085, 4.044, 17.67], [-14.771, 1.321, 17.633], [-2.499, 1.329, 18.033], [-12.181, 4.071, 17.96], [-7.332, 5.435, 18.013], [-17.0, 2.696, 18.023], [-7.33, 2.688, 18.021], [-17.01, 5.431, 18.012], [-2.481, 4.056, 18.065], [-12.17, 1.344, 17.984], [-4.013, 5.43, 19.768], [-13.689, 2.697, 19.712], [-4.019, 2.682, 19.767], [-13.679, 5.432, 19.713], [-8.859, 1.336, 19.732], [-18.51, 4.056, 19.76], [-8.853, 4.072, 19.719], [-18.516, 1.323, 19.75], [-6.254, 1.327, 20.111], [-15.903, 4.064, 20.087], [-11.089, 5.427, 20.078], [-1.409, 2.681, 20.124], [-11.088, 2.706, 20.057], [-1.402, 5.427, 20.136], [-6.246, 4.07, 20.118], [-15.903, 1.327, 20.099], [-7.775, 5.442, 21.822], [-17.43, 2.689, 21.808], [-7.771, 2.709, 21.818], [-17.426, 5.42, 21.798], [-12.629, 1.322, 21.804], [-2.93, 4.057, 21.846], [-12.618, 4.06, 21.808], [-2.924, 1.326, 21.866], [-9.998, 1.34, 22.155], [-0.314, 4.044, 22.189], [-14.838, 5.424, 22.171], [-5.164, 2.708, 22.217], [-14.836, 2.684, 22.184], [-5.171, 5.43, 22.218], [-10.027, 4.08, 22.154], [-0.287, 1.328, 22.248]]}}], "notes_on_the_results": {"notes": ["in all of its cells the two crystals have mixed, so the interface isn't abrupt: the barrier there is that of the mixed layer found, and not of the contact's own crystal and face, and the interface energy includes the heat of that reaction, as far as this thin cell and short search let it go", "the search could add or remove atoms at the chemical potentials given, as if from a reservoir, and the interface energy includes what that gained; had the two crystals been their only source, with pure elements left over, the same cells would give 1.07 J/m², or less if those elements reacted in turn"]}, "run_times": ["structure search with the learned potential PET-MAD, 2 runs (244 to 258 atoms): 855 to 1,907 s each on 16 vCPUs (AMD EPYC).", "r²SCAN relaxation in our DFT code (258 atoms): 228 s on 60 vCPUs (AMD EPYC).", "r²SCAN single point in our DFT code (258 atoms): 1,022 s on 60 vCPUs (AMD EPYC).", "r²SCAN relaxation in our DFT code (244 atoms): 465 s on 16 vCPUs (Intel Xeon).", "r²SCAN single point in our DFT code (244 atoms): 202 s on 60 vCPUs (AMD EPYC)."]}